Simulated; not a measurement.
{"material": "amorphous Y₂O₃ on monolayer MoTe₂", "family": "amorphous insulators on monolayer channels", "design": {"channel": "MoTe2", "host": "Y", "guest": null, "share": 0.2, "nitrogen": 0}, "what": "one periodic stack of amorphous Y₂O₃ and monolayer MoTe₂, with two interfaces", "formula": "Mo12Y54H8O85Te24", "method": "A stack is periodic, with one perfect trigonal prismatic sheet of 12 formula units between the two faces of a film of the insulator. The film was melted and quenched alone by the learned potential PET-MAD, with every mass set to 25 u, and four hydrogens on each face, which extra anions balance (two H₂O in an oxide). Restraints kept it within 21 Å, the anions apart, and each hydrogen on an anion near its face. That potential, with D3's dispersion, laid the sheet on the film and set the stack's height. Then r²SCAN+rVV10 relaxed its atoms for up to about eight steps at Γ, and r²SCAN at one other k-point lined up the sheet and the film's middle by the potentials at their atoms. The insulator's edges are medians over 6 cells of the glass alone, which PET-MAD quenched and r²SCAN relaxed. They are from PBE0 with 1/ε∞ of exact exchange, in one snapshot of PET-MAD's zero-point and 300 K vibrations. The sheet is cut from the 2H crystal, as r²SCAN+rVV10 relaxes that. Its edges are the free sheet's in HSE06, each moved as spin–orbit coupling moves r²SCAN's. The code is our DFT code, but for the crystal, the spin–orbit shifts and the glass's ε∞, which are VASP's.", "check_against_measurements": {"summary": "This method failed its check, against 20 barriers for holes by photoemission on MoS₂ and WS₂ of one or more layers. A change of insulator was 1.31 eV off (root mean square), where 0.5 was allowed and predicting no change gives 1.28. The values were 1.0 eV off, and the worst, one each of TiO₂ and ZnO, 2.5 eV. Three changes of channel on silica were 0.95 eV off, against 0.57. Six conduction edges by internal photoemission were from 0.4 eV too low to 1.4 eV too high. These figures are from before hydrogen was tethered to the anions in the melt. The channel's gap, which the barrier for electrons subtracts, is unchecked, as are the density, the permittivity and the bonds.", "properties": {}}, "caveats": ["The barriers rest on the dipoles of the film's faces, which the potential and the assumed amount of hydrogen set, and the standard errors leave that out. The potential feels no long-range field, and nothing keeps a film unpolarised. So a stack's barriers are for the film's middle, between faces whose own can differ by 2 eV. An insulator that is grown on a sheet may meet it quite differently, and its screening of the sheet's gap isn't included.", "A stack has a gap if r²SCAN gives it over 0.3 eV at its one k-point. The others are averaged in, and the mean is unsound if they are the majority.", "By our own rule, a cell is partly crystallised if its cations' strongest Bragg peak is over half a perfect crystal's. Glassy ones have 0.15 to 0.4 of it, and some lie between.", "The hybrid's gaps of these glasses can miss those of real films by about 2 eV either way. Silica's is 9.9 eV against a measured 8.9 (Afanas'ev and Stesmans, 2000).", "The quick quench leaves defects in some films, such as molecules of water, or silicon with under four anions."], "this_stack": {"electron_barrier_ev": 2.677, "hole_barrier_ev": 1.414, "r2scan_gap_at_one_k_point_ev": 1.434}, "mean_of_all_stacks": {"electron_barrier_ev": 2.704, "hole_barrier_ev": 1.387, "percent_with_a_gap": 100.0}, "partly_crystallised": false, "strongest_bragg_peak_of_the_cations": 0.208, "closest_pair_across_without_hydrogen": {"atoms": "Te–O", "angstrom": 2.98}, "hydrogens_on_no_anion": 0, "oxygens_with_two_or_more_hydrogens": 0, "quench_ps": 14.7, "structure_from_learned_potential": {"lattice_angstrom": [[12.271, 0.0, 0.0], [-6.135, 10.627, 0.0], [0.0, 0.0, 27.632]], "sites_fractional": [["Mo", 0.1674, 0.6682, 0.0696], ["Te", 0.8333, 0.3359, 0.0029], ["Te", 0.8327, 0.3341, 0.1333], ["Mo", 0.3332, 0.0016, 0.0681], ["Te", 0.0011, 0.6678, 0.0041], ["Te", 0.9993, 0.6692, 0.1333], ["Mo", 0.1695, 0.1687, 0.0665], ["Te", 0.8317, 0.8325, 0.0029], ["Te", 0.8353, 0.8371, 0.1332], ["Mo", 0.3303, 0.4994, 0.0699], ["Te", 0.9999, 0.1687, 0.0025], ["Te", 0.0023, 0.1682, 0.1295], ["Mo", 0.5002, 0.8388, 0.0708], ["Te", 0.1678, 0.503, 0.0037], ["Te", 0.1646, 0.4999, 0.1348], ["Mo", 0.5, 0.336, 0.068], ["Te", 0.1673, 0.0004, 0.0022], ["Te", 0.1677, 0.0033, 0.1327], ["Mo", 0.6683, 0.6682, 0.0699], ["Te", 0.3349, 0.3378, 0.0027], ["Te", 0.3323, 0.3323, 0.1331], ["Mo", 0.8317, 0.0003, 0.0672], ["Te", 0.4989, 0.6702, 0.0087], ["Te", 0.4996, 0.668, 0.1346], ["Mo", 0.668, 0.1684, 0.0677], ["Te", 0.3338, 0.8341, 0.0043], ["Te", 0.3323, 0.8372, 0.1348], ["Mo", 0.8325, 0.5015, 0.0685], ["Te", 0.5003, 0.1684, 0.0033], ["Te", 0.5008, 0.1684, 0.1321], ["Mo", 0.0005, 0.8359, 0.0679], ["Te", 0.6669, 0.5033, 0.0031], ["Te", 0.6657, 0.4998, 0.1339], ["Mo", 0.0002, 0.337, 0.0678], ["Te", 0.6641, 0.9997, 0.0032], ["Te", 0.6702, 0.0053, 0.1342], ["O", 0.758, 0.1309, 0.6501], ["Y", 0.8389, 0.221, 0.769], ["O", 0.7106, 0.319, 0.7644], ["O", 0.2729, 0.8041, 0.3175], ["Y", 0.5623, 0.3238, 0.4965], ["O", 0.7074, 0.2222, 0.3298], ["Y", 0.536, 0.2003, 0.374], ["O", 0.9309, 0.3516, 0.711], ["O", 0.1447, 0.0391, 0.3115], ["O", 0.4236, 0.7769, 0.592], ["O", 0.7548, 0.3761, 0.5292], ["O", 0.6066, 0.6323, 0.3691], ["O", 0.4584, 0.8139, 0.8078], ["Y", 0.742, 0.0723, 0.3781], ["Y", 0.8027, 0.4344, 0.6957], ["Y", 0.6419, 0.8451, 0.7802], ["O", 0.7162, 0.9469, 0.4404], ["Y", 0.1373, 0.8824, 0.5647], ["Y", 0.2982, 0.076, 0.6862], ["O", 0.3367, 0.0773, 0.4128], ["O", 0.8636, 0.2633, 0.4078], ["O", 0.2361, 0.2981, 0.5092], ["Y", 0.5587, 0.5942, 0.7217], ["O", 0.4033, 0.0807, 0.7542], ["O", 0.0046, 0.8646, 0.6278], ["O", 0.8707, 0.6503, 0.8458], ["O", 0.7726, 0.8424, 0.8361], ["O", 0.8102, 0.696, 0.4517], ["O", 0.2435, 0.278, 0.4072], ["Y", 0.6976, 0.5352, 0.4057], ["Y", 0.3888, 0.6211, 0.837], ["Y", 0.3855, 0.9625, 0.4605], ["Y", 0.3665, 0.6572, 0.6541], ["Y", 0.1151, 0.5144, 0.7357], ["Y", 0.2835, 0.3431, 0.6759], ["O", 0.9488, 0.3822, 0.5973], ["O", 0.9248, 0.3581, 0.2752], ["O", 0.412, 0.2336, 0.226], ["Y", 0.5057, 0.3006, 0.7811], ["Y", 0.7668, 0.7188, 0.5298], ["O", 0.6703, 0.0646, 0.5341], ["Y", 0.8226, 0.7243, 0.6542], ["O", 0.7642, 0.8028, 0.7186], ["O", 0.3326, 0.2233, 0.8242], ["O", 0.7451, 0.5956, 0.5911], ["O", 0.0703, 0.9117, 0.4212], ["Y", 0.2622, 0.6665, 0.3694], ["O", 0.7695, 0.0278, 0.7504], ["Y", 0.9282, 0.5567, 0.5747], ["O", 0.5573, 0.0679, 0.2416], ["O", 0.0234, 0.2224, 0.7746], ["O", 0.2482, 0.5083, 0.7837], ["O", 0.2215, 0.7866, 0.4129], ["Y", 0.7606, 0.1679, 0.2626], ["O", 0.9579, 0.7324, 0.5313], ["O", 0.5776, 0.6955, 0.5046], ["O", 0.0021, 0.103, 0.4455], ["Y", 0.0341, 0.7232, 0.4564], ["O", 0.8726, 0.3171, 0.8425], ["Y", 0.8484, 0.098, 0.4966], ["O", 0.6828, 0.9865, 0.3034], ["Y", 0.0703, 0.2882, 0.4135], ["O", 0.1866, 0.4546, 0.675], ["O", 0.1549, 0.2509, 0.6127], ["O", 0.2476, 0.7097, 0.7076], ["Y", 0.2964, 0.2163, 0.5665], ["Y", 0.6845, 0.6353, 0.8543], ["Y", 0.4032, 0.4938, 0.5001], ["O", 0.5267, 0.6331, 0.8947], ["Y", 0.334, 0.215, 0.2966], ["O", 0.3959, 0.0739, 0.319], ["O", 0.6311, 0.4437, 0.8309], ["O", 0.2638, 0.9508, 0.6293], ["O", 0.1898, 0.1496, 0.7306], ["Y", 0.6564, 0.787, 0.3192], ["O", 0.0189, 0.939, 0.8], ["O", 0.8108, 0.8355, 0.2648], ["O", 0.9536, 0.1485, 0.2475], ["O", 0.3578, 0.571, 0.4259], ["O", 0.4831, 0.3991, 0.5512], ["Y", 0.972, 0.2548, 0.6504], ["O", 0.9338, 0.0571, 0.6679], ["O", 0.5294, 0.7709, 0.7042], ["O", 0.9313, 0.6125, 0.6588], ["O", 0.8216, 0.9099, 0.3596], ["O", 0.2823, 0.3689, 0.3051], ["Y", 0.4722, 0.9435, 0.3124], ["O", 0.6857, 0.3373, 0.6334], ["O", 0.4105, 0.3944, 0.7454], ["Y", 0.2014, 0.1211, 0.456], ["O", 0.7443, 0.8421, 0.6075], ["O", 0.9645, 0.566, 0.7658], ["O", 0.4409, 0.8215, 0.4865], ["Y", 0.2557, 0.6946, 0.534], ["O", 0.2142, 0.8521, 0.8192], ["Y", 0.0929, 0.3407, 0.292], ["Y", 0.343, 0.8666, 0.7643], ["O", 0.275, 0.42, 0.867], ["O", 0.9821, 0.1874, 0.3416], ["O", 0.9893, 0.309, 0.4855], ["Y", 0.2152, 0.9336, 0.3578], ["O", 0.2221, 0.8472, 0.5037], ["Y", 0.02, 0.7581, 0.7943], ["Y", 0.9622, 0.0167, 0.305], ["O", 0.6698, 0.3404, 0.4293], ["Y", 0.1039, 0.3497, 0.5495], ["Y", 0.891, 0.3967, 0.3493], ["O", 0.902, 0.5435, 0.403], ["Y", 0.5765, 0.4313, 0.6228], ["Y", 0.7455, 0.2275, 0.5861], ["Y", 0.7199, 0.9421, 0.6701], ["O", 0.1628, 0.8901, 0.729], ["Y", 0.8857, 0.9001, 0.4327], ["O", 0.497, 0.3448, 0.3458], ["O", 0.391, 0.1456, 0.5081], ["Y", 0.9724, 0.0356, 0.7432], ["Y", 0.8156, 0.459, 0.8222], ["O", 0.924, 0.1595, 0.57], ["Y", 0.874, 0.4002, 0.4657], ["O", 0.3848, 0.2529, 0.6425], ["O", 0.1273, 0.0455, 0.5414], ["Y", 0.2308, 0.3187, 0.7956], ["O", 0.1339, 0.6951, 0.5926], ["Y", 0.5844, 0.8595, 0.5459], ["O", 0.5371, 0.0176, 0.3923], ["Y", 0.9614, 0.0084, 0.5899], ["O", 0.5225, 0.4493, 0.4489], ["O", 0.476, 0.7707, 0.3516], ["O", 0.6797, 0.5278, 0.6945], ["Y", 0.5327, 0.7599, 0.4321], ["O", 0.5537, 0.6395, 0.7991], ["Y", 0.2244, 0.0368, 0.7979], ["O", 0.1038, 0.461, 0.3562], ["O", 0.0353, 0.5668, 0.5007], ["Y", 0.4015, 0.4435, 0.3753], ["Y", 0.1267, 0.7685, 0.6649], ["O", 0.4491, 0.5256, 0.6542], ["O", 0.8499, 0.9218, 0.5175], ["O", 0.2741, 0.5309, 0.5449], ["H", 0.9668, 0.1375, 0.2137], ["H", 0.8145, 0.8174, 0.2312], ["H", 0.4801, 0.3144, 0.2166], ["H", 0.5088, 0.1098, 0.2369], ["H", 0.929, 0.3132, 0.8656], ["H", 0.8637, 0.884, 0.8311], ["H", 0.31, 0.3925, 0.892], ["H", 0.5161, 0.64, 0.9289]]}, "structure_after_r2scan": {"lattice_angstrom": [[12.271, 0.0, 0.0], [-6.135, 10.627, 0.0], [0.0, 0.0, 27.632]], "sites_fractional": [["Mo", 0.2586, 0.7511, 0.0687], ["Te", 0.9096, 0.4171, 0.0002], ["Te", 0.9099, 0.4185, 0.1361], ["Mo", 0.395, 0.0696, 0.0698], ["Te", 0.0772, 0.7506, 0.0085], ["Te", 0.0762, 0.7505, 0.1278], ["Mo", 0.2597, 0.2506, 0.0692], ["Te", 0.9095, 0.9176, 0.0008], ["Te", 0.9119, 0.9176, 0.1362], ["Mo", 0.3944, 0.5686, 0.0688], ["Te", 0.0771, 0.2501, 0.0091], ["Te", 0.0777, 0.2517, 0.1274], ["Mo", 0.576, 0.9345, 0.0706], ["Te", 0.2443, 0.5849, 0.0007], ["Te", 0.2427, 0.5839, 0.1364], ["Mo", 0.5766, 0.4335, 0.0686], ["Te", 0.2446, 0.0844, 0.0011], ["Te", 0.2416, 0.0828, 0.1372], ["Mo", 0.7585, 0.7512, 0.0691], ["Te", 0.4097, 0.4173, 0.0008], ["Te", 0.4101, 0.418, 0.1368], ["Mo", 0.8946, 0.0687, 0.069], ["Te", 0.5766, 0.754, 0.0119], ["Te", 0.5763, 0.7506, 0.1295], ["Mo", 0.7585, 0.2517, 0.0684], ["Te", 0.4109, 0.9189, 0.0018], ["Te", 0.4074, 0.9168, 0.138], ["Mo", 0.8946, 0.5691, 0.0679], ["Te", 0.5757, 0.2508, 0.0095], ["Te", 0.5782, 0.2526, 0.1284], ["Mo", 0.0767, 0.9318, 0.068], ["Te", 0.742, 0.5851, 0.0004], ["Te", 0.744, 0.5842, 0.1364], ["Mo", 0.0764, 0.4331, 0.0682], ["Te", 0.7419, 0.0831, 0.0014], ["Te", 0.7449, 0.0868, 0.137], ["O", 0.7409, 0.1158, 0.653], ["Y", 0.8168, 0.2026, 0.7667], ["O", 0.6904, 0.3, 0.7637], ["O", 0.2568, 0.7795, 0.3174], ["Y", 0.5423, 0.3043, 0.4957], ["O", 0.6889, 0.1964, 0.3293], ["Y", 0.5166, 0.1742, 0.3733], ["O", 0.912, 0.337, 0.7106], ["O", 0.1255, 0.014, 0.3107], ["O", 0.4014, 0.7533, 0.5936], ["O", 0.7345, 0.3544, 0.5286], ["O", 0.5899, 0.5956, 0.3612], ["O", 0.4387, 0.7967, 0.8096], ["Y", 0.7274, 0.0505, 0.3771], ["Y", 0.7821, 0.4154, 0.6948], ["Y", 0.6203, 0.8265, 0.7816], ["O", 0.6992, 0.928, 0.4403], ["Y", 0.1139, 0.8613, 0.5647], ["Y", 0.2789, 0.0549, 0.6856], ["O", 0.3171, 0.0536, 0.4111], ["O", 0.8449, 0.2414, 0.4073], ["O", 0.2145, 0.279, 0.5076], ["Y", 0.5403, 0.5772, 0.7226], ["O", 0.3836, 0.0593, 0.7537], ["O", 0.982, 0.8444, 0.6277], ["O", 0.8448, 0.6327, 0.8442], ["O", 0.743, 0.8195, 0.8403], ["O", 0.7906, 0.6739, 0.4509], ["O", 0.2242, 0.2572, 0.4066], ["Y", 0.6809, 0.5135, 0.4046], ["Y", 0.3695, 0.6049, 0.841], ["Y", 0.3629, 0.9426, 0.4613], ["Y", 0.3461, 0.6385, 0.6568], ["Y", 0.0937, 0.4944, 0.7387], ["Y", 0.2656, 0.3238, 0.6759], ["O", 0.9313, 0.364, 0.5977], ["O", 0.9077, 0.3332, 0.2748], ["O", 0.4, 0.2103, 0.2237], ["Y", 0.4866, 0.2824, 0.7793], ["Y", 0.7451, 0.6959, 0.5284], ["O", 0.651, 0.0414, 0.5362], ["Y", 0.8, 0.7038, 0.6539], ["O", 0.7393, 0.7772, 0.719], ["O", 0.3162, 0.2054, 0.823], ["O", 0.7225, 0.5766, 0.5907], ["O", 0.0515, 0.8896, 0.4205], ["Y", 0.244, 0.6414, 0.3694], ["O", 0.7538, 0.008, 0.7518], ["Y", 0.9054, 0.5351, 0.5745], ["O", 0.5439, 0.0469, 0.2398], ["O", 0.008, 0.2115, 0.7721], ["O", 0.2227, 0.4928, 0.7904], ["O", 0.2036, 0.763, 0.4129], ["Y", 0.7453, 0.1422, 0.2625], ["O", 0.9362, 0.7113, 0.5308], ["O", 0.5569, 0.6784, 0.5035], ["O", 0.9824, 0.0812, 0.4456], ["Y", 0.0154, 0.7019, 0.4564], ["O", 0.8577, 0.3038, 0.8392], ["Y", 0.8277, 0.0763, 0.4971], ["O", 0.6677, 0.9631, 0.3027], ["Y", 0.051, 0.2665, 0.4142], ["O", 0.1695, 0.4352, 0.6791], ["O", 0.1374, 0.2379, 0.6121], ["O", 0.2246, 0.6884, 0.7088], ["Y", 0.275, 0.1986, 0.5655], ["Y", 0.6571, 0.6112, 0.8556], ["Y", 0.3827, 0.4748, 0.4973], ["O", 0.5041, 0.6116, 0.902], ["Y", 0.3144, 0.1873, 0.2951], ["O", 0.3775, 0.0476, 0.3175], ["O", 0.6088, 0.4235, 0.83], ["O", 0.2418, 0.9288, 0.6292], ["O", 0.1741, 0.133, 0.7302], ["Y", 0.6376, 0.7602, 0.3187], ["O", 0.0022, 0.9258, 0.8002], ["O", 0.7945, 0.8108, 0.2648], ["O", 0.9398, 0.1245, 0.246], ["O", 0.3435, 0.5539, 0.4239], ["O", 0.4621, 0.3794, 0.55], ["Y", 0.9574, 0.2403, 0.651], ["O", 0.9153, 0.0395, 0.6682], ["O", 0.5087, 0.7562, 0.7062], ["O", 0.9081, 0.5938, 0.6582], ["O", 0.8016, 0.8849, 0.36], ["O", 0.2628, 0.3411, 0.3036], ["Y", 0.456, 0.9193, 0.3117], ["O", 0.6681, 0.3208, 0.6317], ["O", 0.39, 0.3789, 0.746], ["Y", 0.1826, 0.1001, 0.455], ["O", 0.7225, 0.8253, 0.6085], ["O", 0.9441, 0.5505, 0.7656], ["O", 0.4203, 0.805, 0.4889], ["Y", 0.2357, 0.6759, 0.5353], ["O", 0.1914, 0.8327, 0.819], ["Y", 0.0741, 0.3143, 0.2928], ["Y", 0.3214, 0.8449, 0.7647], ["O", 0.2785, 0.4024, 0.867], ["O", 0.9571, 0.1607, 0.3413], ["O", 0.9669, 0.286, 0.4853], ["Y", 0.1973, 0.9084, 0.357], ["O", 0.1993, 0.8261, 0.5036], ["Y", 0.997, 0.7428, 0.7937], ["Y", 0.9426, 0.9915, 0.3049], ["O", 0.6488, 0.3166, 0.4285], ["Y", 0.0842, 0.3309, 0.5486], ["Y", 0.8717, 0.3725, 0.3486], ["O", 0.8836, 0.5199, 0.4023], ["Y", 0.5555, 0.4121, 0.6222], ["Y", 0.7286, 0.2069, 0.5867], ["Y", 0.7016, 0.9257, 0.6717], ["O", 0.1425, 0.8721, 0.7287], ["Y", 0.8672, 0.879, 0.4331], ["O", 0.4702, 0.3115, 0.3444], ["O", 0.3683, 0.1263, 0.506], ["Y", 0.958, 0.0237, 0.7436], ["Y", 0.7952, 0.4424, 0.8211], ["O", 0.9027, 0.1405, 0.5708], ["Y", 0.8539, 0.3787, 0.4653], ["O", 0.3642, 0.2324, 0.6417], ["O", 0.1059, 0.0261, 0.5421], ["Y", 0.2162, 0.3047, 0.7955], ["O", 0.1109, 0.6747, 0.5927], ["Y", 0.5648, 0.8369, 0.5485], ["O", 0.5173, 0.9901, 0.3918], ["Y", 0.9389, 0.9877, 0.5904], ["O", 0.5047, 0.4298, 0.4474], ["O", 0.4608, 0.7479, 0.3511], ["O", 0.6562, 0.5048, 0.6947], ["Y", 0.511, 0.7512, 0.4337], ["O", 0.5299, 0.6208, 0.8007], ["Y", 0.2066, 0.0189, 0.7974], ["O", 0.0853, 0.4349, 0.3563], ["O", 0.0136, 0.5448, 0.501], ["Y", 0.3845, 0.4199, 0.3733], ["Y", 0.1036, 0.7473, 0.6652], ["O", 0.431, 0.5087, 0.6552], ["O", 0.8283, 0.8996, 0.5179], ["O", 0.2534, 0.5117, 0.5416], ["H", 0.9576, 0.1163, 0.2126], ["H", 0.8067, 0.7824, 0.234], ["H", 0.4792, 0.2878, 0.2216], ["H", 0.4932, 0.0865, 0.2352], ["H", 0.9212, 0.3037, 0.8595], ["H", 0.8339, 0.8639, 0.8363], ["H", 0.329, 0.3827, 0.8877], ["H", 0.5328, 0.6765, 0.926]]}, "definitions": "The barrier for holes is the channel's valence edge less the insulator's, and that for electrons is the insulator's conduction edge less the channel's. By our own rule, the glass's valence edge passes over one filled level for every 20 anions, which in oxides usually puts it 0.2 to 0.7 eV under the highest, and with nitrogen can put it further. Its conduction edge passes over up to as many empty levels that are spread over fewer than ten atoms.", "run_times": ["r²SCAN and HSE06 on the channel in our DFT code, 2 runs (3 to 12 atoms): 17 to 235 s each on 16 vCPUs (AMD EPYC, Intel Xeon).", "melt, quench and vibrations of the glass with PET-MAD, 6 runs (100 atoms): 794 to 1,457 s each on 4 vCPUs (AMD EPYC, Intel Xeon).", "r²SCAN relaxation of the glass in our DFT code, 6 runs (100 atoms): 71 to 793 s each on 16 vCPUs (AMD EPYC, Intel Xeon).", "levels of the glass in our DFT code, once with HSE06 and twice with dielectric-dependent PBE0, 6 runs (100 atoms): 268 to 374 s each on 16 vCPUs (AMD EPYC, Intel Xeon).", "melt and quench of the film with PET-MAD, 16 runs (147 atoms): 976 to 3,776 s each on 4 vCPUs (AMD EPYC, Intel Xeon).", "relaxation of the sheet on the film with PET-MAD and D3, 16 runs (183 atoms): 474 to 769 s each on 4 vCPUs (AMD EPYC).", "r²SCAN+rVV10 relaxation of the stack in our DFT code, 15 runs (183 atoms): 103 to 216 s each on 16 vCPUs (AMD EPYC, Intel Xeon).", "r²SCAN+rVV10 relaxation of the stack in our DFT code, with no result as it stopped with an error, 2 runs: 3,392 to 3,500 s each on 16 vCPUs (AMD EPYC)."]}